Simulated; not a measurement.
{"subject": "A step of wet etching: the Si–N bond of Si(OH)₃–NHSi(NH₂)₃, attacked in water by HF with H₃O⁺, with 3 further water molecules", "context": "The cluster is a free molecule that stands for one site of silicon nitride, with no lattice to hold it. The etchant is met in acidified HF. Clusters and etchants are crossed systematically, so this needn't be a workable etch, and one step's rate isn't a film's etch rate.", "cluster_smiles": "N[Si](N)(N)[NH:2][Si:1](O)(O)O", "etchant_smiles": "[FH:3].[OH3+]", "numbered_atoms": "1 is the centre, 2 leaves it, and 3 or an atom like it attacks. Protons on N, O, S and halogens are free to move, so the names are of the starting forms.", "total_charge": 1, "method": {"search": "A learned potential (OrbMol-v2), with a correction for the solvent that we fitted to DFT, searched at random for the complexes, intermediates and saddles, with protons passing directly or by way of the other molecules. It kept only paths on which the named etchant breaks the named bond, though a water may bind the centre too, and which leave the cluster's other bonds whole. So an attack by another of the molecules, on another bond or on a capping group may be faster. Most of that search ran on a quicker network that we taught to copy the potential, which then refined the lowest. All structures are closed shells, so no path by way of radicals, or of the solid's own electrons and holes, was searched.", "structures_and_vibrations": "B3LYP-D4 in PySCF, in a C-PCM continuum of water with SMD's radii (but at least 2 Å for metals), then converged the lowest candidates, followed each saddle downhill to both its ends by relaxations in short steps, and gave the vibrations, by differences of its forces. Its basis is def2-SVP on H to F, and def2-TZVP on heavier atoms without the main groups' f functions, with diffuse functions on N, chalcogens and halogens. Every structure, vibration and energy here is from DFT or beyond. ", "energies": "Final energies are single points by PySCF, in the def2-TZVPD basis with density fitting, in SMD's continuum of water at 25 °C, with SMD18's radii for Br and I and at least 2 Å for each metal. Elements past Kr have def2's scalar-relativistic core potentials, and there is no other relativity, no spin–orbit coupling and no counterpoise correction. The second continuum is C-PCM, with 1.2 times the van der Waals radii (1.32 Å for H, and at least 2.4 Å for metals) and no surface tensions. The values in a vacuum are on the same structures. There most ions with two or more negative charges don't bind their last electrons, which only the basis holds in. CCSD(T) is a composite estimate of its basis limit in a vacuum, with ωB97M-V's solvation energy added: Hartree–Fock in quadruple zeta, MP2's correlation extrapolated from triple and quadruple zeta (both by PySCF), and Psi4's DLPNO-CCSD(T) less its local MP2 in triple zeta, with its normal cut-offs, but for a tight one on pairs and looser ones on triples. The bases are jun-cc-pV(n+d)Z for H, B to F and Al to Cl, cc-pwCVnZ for the d block, and aug-cc-pwCVnZ less its highest diffuse shell for the heavier p block, with core potentials from Cu on. The d block's outer cores and the heavier p block's d shells are correlated, and other cores are frozen. On 14 small reactions of ours, the local approximation was 0.014 eV (0.6% of their mean size) from canonical CCSD(T) on average, and at most 0.04 eV (3%), and bound every complex a little too weakly.", "charges_and_bond_orders": "Charges, Wiberg's bond orders (both in intrinsic atomic orbitals) and frontier levels are ωB97M-V's in SMD. Atoms are numbered by their lines in that point's own structure, and angles are in degrees.", "free_energies": "A free energy adds to each method's energy the zero-point and thermal terms of a rigid rotor and harmonic oscillator, with Grimme's free-rotor entropy for soft modes, at 1 mol/L. Each state is the lowest arrangement that was found for it, with no symmetry number or entropy of conformers, so values are for one bond. Changes of conformer and of hydrogen bonds, the moves of protons away from an intermediate's centre or within the reactants' and products' complexes, and a metal's uptake of water are all taken to be fast.", "barriers_and_rates": "The barrier is the largest rise in free energy along the path, from the separate reactants, their complex, or any intermediate that is reached before that rise's top. B3LYP-D4, with estimated thermal terms, judges which minima off the path are so reached. But where such a minimum seemed deep enough to raise the barrier, and its way in lay within about 30 kJ/mol of that top, ωB97M-V at 25 °C settles it for all methods. Every method's barrier is along the path that is lowest by ωB97M-V, which needn't be its own lowest. Rates are Eyring's, with no tunnelling or recrossing. The continuum is that of pure water at 25 °C at every temperature, which is a rough stand-in for a hot or concentrated bath, and its own entropy is counted in the energy. Bringing molecules together costs a gas's entropy here, so a barrier from the separate reactants probably grows too fast with temperature, by roughly 15 kJ/mol in 100 K, and these rates give no reliable activation energy."}, "known_errors": "These calculations missed their check against measurements, in every method. On 31 measured rates of molecules in water, ωB97M-V's barriers are 13 kJ/mol (17%) off on average, which is over a hundredfold in rate. It orders 49 of 53 clearly different pairs of molecules' rates rightly, but its differences are about as far off as the measured ones are large. Against 19 etch rates of Si, Ge and their compounds, each taken as one site's barrier, it's 27 kJ/mol (30%) off, and orders only 16 of 21 clear pairs rightly, so it doesn't predict selectivities. Its 22 activation energies are 30 kJ/mol (51%) too low on average. No molecule tested an oxidation, fluoride's attack on Si, or any bond of Si or Ge but Si–O, and nothing tested HfO₂, ZrO₂, a low-k film or any III–V compound but AlN. For Si–N bonds, ωB97M-V's barriers are 38 kJ/mol (40%) too low on average against six etch rates of silicon nitride, and they wrongly make it faster than silica in dilute HF. In our own tests, three new searches in place of the one, with an earlier and less thorough way of following them up, moved 102 barriers by 4 kJ/mol (6%) on average, 13 of them by over 10, and by at most 26. Converging and vibrating the structures again in a triple-zeta basis on every atom moved 21 smaller cases' barriers by 1.2 kJ/mol (1.4%) on average, and by at most 4. The forces leave out the grid's response. Adding it, on a finer grid, moved 34 structures' free energies by 0.3 kJ/mol on average (0.4% of a typical barrier), and by at most 3.", "separate_reactants": {"about": "The zero of every level is the cluster alone at 1 mol/L, and the etchant together with its waters at 1 mol/L, each in the continuum. That leaves out the coming together of HF and H₃O⁺ from a dilute bath, whose free energy is +21 kJ/mol by ωB97M-V at 1 mol/L, from three waters round each.", "cluster": {"centre": "Si6", "centre's_charge": 1.9, "centre's_neighbours": [{"atoms": "Si6–N5", "group": "NH(Si), which leaves", "length_ang": 1.709, "bond_order": 0.78, "charge": -1.22, "hydrogen_bonds_accepted": 0}, {"atoms": "Si6–O7", "group": "OH", "length_ang": 1.647, "bond_order": 0.73, "charge": -0.92, "hydrogen_bonds_accepted": 0, "angle_from_the_leaving_atom": 115}, {"atoms": "Si6–O8", "group": "OH", "length_ang": 1.648, "bond_order": 0.73, "charge": -0.92, "hydrogen_bonds_accepted": 0, "angle_from_the_leaving_atom": 113}, {"atoms": "Si6–O9", "group": "OH", "length_ang": 1.64, "bond_order": 0.75, "charge": -0.95, "hydrogen_bonds_accepted": 0, "angle_from_the_leaving_atom": 107}], "highest_filled_eV": -9.417, "lowest_empty_eV": 0.609}, "etchant_with_its_waters": {"molecules": "HF + H₃O⁺ + 3 H₂O", "highest_filled_eV": -12.274, "imaginary_modes_counted_as_real_per_cm": ["30i"]}}, "mechanism": "associative: the centre takes a new group, and the bond breaks afterwards", "lowest_path_found": [{"point": "the reactants' complex", "molecules": "Si₂H₁₂N₄O₃²⁺ + F⁻ + 4 H₂O", "free_energy_at_25_C_kJ_per_mol": {"ωB97M-V": -44.0, "PBE0-D3(BJ)": -48.5, "r²SCAN-D4": -46.6, "LC-ωPBE-D3(BJ)": -47.2, "ωB97M-V in C-PCM": -48.5}, "energy_without_thermal_terms_by_ωB97M-V_kJ_per_mol": -120.7, "centre": "Si6", "centre's_charge": 1.91, "centre's_neighbours": [{"atoms": "Si6–N5", "group": "NH(Si), which leaves", "length_ang": 1.74, "bond_order": 0.69, "charge": -1.2, "hydrogen_bonds_accepted": 0}, {"atoms": "Si6–O7", "group": "OH", "length_ang": 1.626, "bond_order": 0.78, "charge": -0.94, "hydrogen_bonds_accepted": 0, "angle_from_the_leaving_atom": 112}, {"atoms": "Si6–O8", "group": "OH", "length_ang": 1.637, "bond_order": 0.74, "charge": -0.94, "hydrogen_bonds_accepted": 1, "angle_from_the_leaving_atom": 106}, {"atoms": "Si6–O9", "group": "OH", "length_ang": 1.634, "bond_order": 0.76, "charge": -0.91, "hydrogen_bonds_accepted": 0, "angle_from_the_leaving_atom": 112}]}, {"point": "saddle 1", "what": "Between the two ends of its descents, Si6–F10 forms.", "unstable_mode_per_cm": "126i", "that_mode_mostly_changes": ["Si6–F10"], "free_energy_at_25_C_kJ_per_mol": {"ωB97M-V": -26.3, "PBE0-D3(BJ)": -19.0, "r²SCAN-D4": -20.6, "LC-ωPBE-D3(BJ)": -24.7, "ωB97M-V in C-PCM": -30.6}, "energy_without_thermal_terms_by_ωB97M-V_kJ_per_mol": -97.2, "centre": "Si6", "centre's_charge": 1.89, "centre's_neighbours": [{"atoms": "Si6–N5", "group": "NH(Si), which leaves", "length_ang": 1.742, "bond_order": 0.69, "charge": -1.19, "hydrogen_bonds_accepted": 0}, {"atoms": "Si6–O7", "group": "OH", "length_ang": 1.652, "bond_order": 0.73, "charge": -0.92, "hydrogen_bonds_accepted": 0, "angle_from_the_leaving_atom": 117}, {"atoms": "Si6–O8", "group": "OH", "length_ang": 1.656, "bond_order": 0.73, "charge": -0.92, "hydrogen_bonds_accepted": 0, "angle_from_the_leaving_atom": 116}, {"atoms": "Si6–O9", "group": "OH", "length_ang": 1.672, "bond_order": 0.68, "charge": -0.94, "hydrogen_bonds_accepted": 0, "angle_from_the_leaving_atom": 102}, {"atoms": "Si6–F10", "group": "F", "length_ang": 2.223, "bond_order": 0.19, "charge": -0.68, "hydrogen_bonds_accepted": 1, "angle_from_the_leaving_atom": 80}]}, {"point": "intermediate 1", "what": "an adduct", "molecules": "Si₂H₁₂N₄O₃F⁺ + 4 H₂O", "free_energy_at_25_C_kJ_per_mol": {"ωB97M-V": -36.1, "PBE0-D3(BJ)": -30.9, "r²SCAN-D4": -33.5, "LC-ωPBE-D3(BJ)": -33.8, "ωB97M-V in C-PCM": -48.0}, "energy_without_thermal_terms_by_ωB97M-V_kJ_per_mol": -122.8, "centre": "Si6", "centre's_charge": 1.88, "centre's_neighbours": [{"atoms": "Si6–N5", "group": "NH(Si), which leaves", "length_ang": 1.76, "bond_order": 0.67, "charge": -1.18, "hydrogen_bonds_accepted": 0}, {"atoms": "Si6–O7", "group": "OH", "length_ang": 1.697, "bond_order": 0.67, "charge": -0.89, "hydrogen_bonds_accepted": 1, "angle_from_the_leaving_atom": 120}, {"atoms": "Si6–O8", "group": "OH", "length_ang": 1.696, "bond_order": 0.67, "charge": -0.88, "hydrogen_bonds_accepted": 1, "angle_from_the_leaving_atom": 119}, {"atoms": "Si6–O9", "group": "OH", "length_ang": 1.748, "bond_order": 0.55, "charge": -0.9, "hydrogen_bonds_accepted": 1, "angle_from_the_leaving_atom": 91}, {"atoms": "Si6–F10", "group": "F", "length_ang": 1.747, "bond_order": 0.47, "charge": -0.67, "hydrogen_bonds_accepted": 0, "angle_from_the_leaving_atom": 89}]}, {"point": "saddle 2", "what": "Between the two ends of its descents, H30 moves from O12 to N5.", "unstable_mode_per_cm": "965i", "that_mode_mostly_changes": ["N5–H30", "O12–H30"], "free_energy_at_25_C_kJ_per_mol": {"ωB97M-V": -9.1, "PBE0-D3(BJ)": -6.5, "r²SCAN-D4": -14.0, "LC-ωPBE-D3(BJ)": -9.8, "ωB97M-V in C-PCM": -14.8}, "energy_without_thermal_terms_by_ωB97M-V_kJ_per_mol": -84.0, "centre": "Si6", "centre's_charge": 1.88, "centre's_neighbours": [{"atoms": "Si6–N5", "group": "NH(Si), which leaves", "length_ang": 1.822, "bond_order": 0.58, "charge": -1.09, "hydrogen_bonds_accepted": 1}, {"atoms": "Si6–O7", "group": "OH", "length_ang": 1.743, "bond_order": 0.59, "charge": -0.91, "hydrogen_bonds_accepted": 1, "angle_from_the_leaving_atom": 88}, {"atoms": "Si6–O8", "group": "OH", "length_ang": 1.682, "bond_order": 0.7, "charge": -0.88, "hydrogen_bonds_accepted": 1, "angle_from_the_leaving_atom": 121}, {"atoms": "Si6–O9", "group": "OH", "length_ang": 1.683, "bond_order": 0.7, "charge": -0.88, "hydrogen_bonds_accepted": 1, "angle_from_the_leaving_atom": 118}, {"atoms": "Si6–F10", "group": "F", "length_ang": 1.739, "bond_order": 0.46, "charge": -0.64, "hydrogen_bonds_accepted": 0, "angle_from_the_leaving_atom": 87}], "other_changing_bonds": [{"atoms": "N5–H30", "length_ang": 1.322, "bond_order": 0.4}, {"atoms": "O12–H30", "length_ang": 1.208, "bond_order": 0.43}]}, {"point": "intermediate 2", "what": "an adduct", "molecules": "Si₂H₁₂N₄O₃F⁺ + 4 H₂O", "free_energy_at_25_C_kJ_per_mol": {"ωB97M-V": -66.7, "PBE0-D3(BJ)": -55.2, "r²SCAN-D4": -60.1, "LC-ωPBE-D3(BJ)": -61.3, "ωB97M-V in C-PCM": -74.3}, "energy_without_thermal_terms_by_ωB97M-V_kJ_per_mol": -147.0, "centre": "Si6", "centre's_charge": 1.9, "centre's_neighbours": [{"atoms": "Si6–N5", "group": "NH₂(Si), which leaves", "length_ang": 2.009, "bond_order": 0.39, "charge": -0.96, "hydrogen_bonds_accepted": 0}, {"atoms": "Si6–O7", "group": "OH", "length_ang": 1.675, "bond_order": 0.68, "charge": -0.9, "hydrogen_bonds_accepted": 1, "angle_from_the_leaving_atom": 86}, {"atoms": "Si6–O8", "group": "OH", "length_ang": 1.662, "bond_order": 0.73, "charge": -0.92, "hydrogen_bonds_accepted": 0, "angle_from_the_leaving_atom": 86}, {"atoms": "Si6–O9", "group": "OH", "length_ang": 1.649, "bond_order": 0.73, "charge": -0.93, "hydrogen_bonds_accepted": 0, "angle_from_the_leaving_atom": 86}, {"atoms": "Si6–F10", "group": "F", "length_ang": 1.714, "bond_order": 0.51, "charge": -0.61, "hydrogen_bonds_accepted": 1, "angle_from_the_leaving_atom": 179}]}, {"point": "saddle 3", "what": "Between the two ends of its descents, Si6–N5 breaks.", "unstable_mode_per_cm": "136i", "that_mode_mostly_changes": ["N5–Si6"], "free_energy_at_25_C_kJ_per_mol": {"ωB97M-V": -56.8, "PBE0-D3(BJ)": -47.4, "r²SCAN-D4": -50.1, "LC-ωPBE-D3(BJ)": -50.9, "ωB97M-V in C-PCM": -64.4}, "energy_without_thermal_terms_by_ωB97M-V_kJ_per_mol": -129.5, "centre": "Si6", "centre's_charge": 1.93, "centre's_neighbours": [{"atoms": "Si6–N5", "group": "NH₂(Si), which leaves", "length_ang": 2.33, "bond_order": 0.23, "charge": -0.98, "hydrogen_bonds_accepted": 0}, {"atoms": "Si6–O7", "group": "OH", "length_ang": 1.656, "bond_order": 0.72, "charge": -0.92, "hydrogen_bonds_accepted": 0, "angle_from_the_leaving_atom": 80}, {"atoms": "Si6–O8", "group": "OH", "length_ang": 1.633, "bond_order": 0.77, "charge": -0.93, "hydrogen_bonds_accepted": 0, "angle_from_the_leaving_atom": 87}, {"atoms": "Si6–O9", "group": "OH", "length_ang": 1.646, "bond_order": 0.73, "charge": -0.92, "hydrogen_bonds_accepted": 1, "angle_from_the_leaving_atom": 82}, {"atoms": "Si6–F10", "group": "F", "length_ang": 1.665, "bond_order": 0.55, "charge": -0.63, "hydrogen_bonds_accepted": 0, "angle_from_the_leaving_atom": 176}]}, {"point": "the products' complex", "molecules": "SiH₉N₄⁺ + SiH₃O₃F + 4 H₂O", "free_energy_at_25_C_kJ_per_mol": {"ωB97M-V": -88.6, "PBE0-D3(BJ)": -86.9, "r²SCAN-D4": -89.7, "LC-ωPBE-D3(BJ)": -80.5, "ωB97M-V in C-PCM": -105.0}, "energy_without_thermal_terms_by_ωB97M-V_kJ_per_mol": -164.2, "centre": "Si6", "centre's_charge": 1.99, "centre's_neighbours": [{"atoms": "Si6–N5", "group": "NH₂(Si), which leaves", "length_ang": 4.649, "bond_order": 0, "charge": -1.04, "hydrogen_bonds_accepted": 0}, {"atoms": "Si6–O7", "group": "OH", "length_ang": 1.624, "bond_order": 0.77, "charge": -0.92, "hydrogen_bonds_accepted": 1}, {"atoms": "Si6–O8", "group": "OH", "length_ang": 1.629, "bond_order": 0.75, "charge": -0.92, "hydrogen_bonds_accepted": 1}, {"atoms": "Si6–O9", "group": "OH", "length_ang": 1.62, "bond_order": 0.79, "charge": -0.93, "hydrogen_bonds_accepted": 0}, {"atoms": "Si6–F10", "group": "F", "length_ang": 1.608, "bond_order": 0.62, "charge": -0.59, "hydrogen_bonds_accepted": 0}]}], "barrier": {"at_25_C_kJ_per_mol": {"ωB97M-V": 34.8, "PBE0-D3(BJ)": 42.1, "r²SCAN-D4": 32.7, "LC-ωPBE-D3(BJ)": 37.4, "ωB97M-V in C-PCM": 33.7}, "range_over_the_methods_kJ_per_mol": 9.4, "that_range_as_percent_of_ωB97M-V's_barrier": 27, "by_ωB97M-V_it_runs": "from the reactants' complex to saddle 2", "its_parts_by_ωB97M-V_kJ_per_mol": {"energy_in_a_vacuum": -59.3, "the_continuum": 96.0, "zero_point_energy": -6.2, "thermal_enthalpy": -2.7, "minus_T_times_entropy": 7.0}, "the_same_rise_by_the_structures'_B3LYP-D4_kJ_per_mol": 57.7}, "rates": [{"celsius": 25, "barrier_by_ωB97M-V_kJ_per_mol": 34.8, "log10_of_the_rate_per_second_with_1_mol_per_L_of_etchant_with_its_parts_together": {"ωB97M-V": 6.7, "PBE0-D3(BJ)": 5.4, "r²SCAN-D4": 7.1, "LC-ωPBE-D3(BJ)": 6.2, "ωB97M-V in C-PCM": 6.9}}, {"celsius": 80, "barrier_by_ωB97M-V_kJ_per_mol": 36.0, "log10_of_the_rate_per_second_with_1_mol_per_L_of_etchant_with_its_parts_together": {"ωB97M-V": 7.5, "PBE0-D3(BJ)": 6.5, "r²SCAN-D4": 7.9, "LC-ωPBE-D3(BJ)": 7.2, "ωB97M-V in C-PCM": 7.7}}], "another_path": {"mechanism": "associative: the centre takes a new group, and the bond breaks afterwards", "points": ["the reactants' complex", {"point": "saddle 4", "what": "Between the two ends of its descents, Si6–F10 forms.", "unstable_mode_per_cm": "124i", "that_mode_mostly_changes": ["Si6–F10"], "free_energy_at_25_C_kJ_per_mol": {"ωB97M-V": 5.0, "PBE0-D3(BJ)": 10.6, "r²SCAN-D4": 6.2, "LC-ωPBE-D3(BJ)": 5.5, "ωB97M-V in C-PCM": -2.4}, "energy_without_thermal_terms_by_ωB97M-V_kJ_per_mol": -64.7, "centre": "Si6", "centre's_charge": 1.89, "centre's_neighbours": [{"atoms": "Si6–N5", "group": "NH₂(Si), which leaves", "length_ang": 1.853, "bond_order": 0.53, "charge": -0.98, "hydrogen_bonds_accepted": 0}, {"atoms": "Si6–O7", "group": "OH", "length_ang": 1.619, "bond_order": 0.8, "charge": -0.92, "hydrogen_bonds_accepted": 0, "angle_from_the_leaving_atom": 99}, {"atoms": "Si6–O8", "group": "OH", "length_ang": 1.627, "bond_order": 0.77, "charge": -0.91, "hydrogen_bonds_accepted": 1, "angle_from_the_leaving_atom": 97}, {"atoms": "Si6–O9", "group": "OH", "length_ang": 1.635, "bond_order": 0.77, "charge": -0.91, "hydrogen_bonds_accepted": 0, "angle_from_the_leaving_atom": 98}, {"atoms": "Si6–F10", "group": "F", "length_ang": 2.464, "bond_order": 0.15, "charge": -0.69, "hydrogen_bonds_accepted": 2, "angle_from_the_leaving_atom": 173}]}, "intermediate 2", "saddle 3", "the products' complex"], "barrier_at_25_C_kJ_per_mol": {"ωB97M-V": 49.0, "PBE0-D3(BJ)": 59.1, "r²SCAN-D4": 52.8, "LC-ωPBE-D3(BJ)": 52.7, "ωB97M-V in C-PCM": 46.1}}, "other_minima": [{"point": "intermediate 3", "what": "an adduct", "molecules": "Si₂H₁₂N₄O₃F⁺ + 4 H₂O", "free_energy_at_25_C_kJ_per_mol": {"ωB97M-V": -37.2, "PBE0-D3(BJ)": -29.6, "r²SCAN-D4": -32.9, "LC-ωPBE-D3(BJ)": -30.9, "ωB97M-V in C-PCM": -43.4}, "energy_without_thermal_terms_by_ωB97M-V_kJ_per_mol": -122.5, "centre": "Si6", "centre's_charge": 1.89, "centre's_neighbours": [{"atoms": "Si6–N5", "group": "NH(Si), which leaves", "length_ang": 1.739, "bond_order": 0.72, "charge": -1.19, "hydrogen_bonds_accepted": 0}, {"atoms": "Si6–O7", "group": "OH", "length_ang": 1.671, "bond_order": 0.72, "charge": -0.92, "hydrogen_bonds_accepted": 0, "angle_from_the_leaving_atom": 120}, {"atoms": "Si6–O8", "group": "OH", "length_ang": 1.684, "bond_order": 0.67, "charge": -0.89, "hydrogen_bonds_accepted": 1, "angle_from_the_leaving_atom": 118}, {"atoms": "Si6–O9", "group": "OH₂", "length_ang": 1.853, "bond_order": 0.41, "charge": -0.72, "hydrogen_bonds_accepted": 0, "angle_from_the_leaving_atom": 92}, {"atoms": "Si6–F10", "group": "F", "length_ang": 1.714, "bond_order": 0.5, "charge": -0.65, "hydrogen_bonds_accepted": 0, "angle_from_the_leaving_atom": 92}]}], "ways_into_side_wells": [{"from": "intermediate 1", "to": "intermediate 3", "point": "saddle 5", "what": "Between the two ends of its descents, H24 moves from O13 to O9 and H31 moves from N1 to O13.", "unstable_mode_per_cm": "887i", "that_mode_mostly_changes": ["N1–H31", "O13–H31"], "free_energy_at_25_C_kJ_per_mol": {"ωB97M-V": -17.9, "PBE0-D3(BJ)": -18.0, "r²SCAN-D4": -25.0, "LC-ωPBE-D3(BJ)": -17.9, "ωB97M-V in C-PCM": -26.3}, "energy_without_thermal_terms_by_ωB97M-V_kJ_per_mol": -96.3, "centre": "Si6", "centre's_charge": 1.88, "centre's_neighbours": [{"atoms": "Si6–N5", "group": "NH(Si), which leaves", "length_ang": 1.758, "bond_order": 0.68, "charge": -1.19, "hydrogen_bonds_accepted": 0}, {"atoms": "Si6–O7", "group": "OH", "length_ang": 1.698, "bond_order": 0.66, "charge": -0.89, "hydrogen_bonds_accepted": 1, "angle_from_the_leaving_atom": 119}, {"atoms": "Si6–O8", "group": "OH", "length_ang": 1.696, "bond_order": 0.67, "charge": -0.88, "hydrogen_bonds_accepted": 1, "angle_from_the_leaving_atom": 120}, {"atoms": "Si6–O9", "group": "OH", "length_ang": 1.745, "bond_order": 0.55, "charge": -0.89, "hydrogen_bonds_accepted": 1, "angle_from_the_leaving_atom": 92}, {"atoms": "Si6–F10", "group": "F", "length_ang": 1.757, "bond_order": 0.46, "charge": -0.67, "hydrogen_bonds_accepted": 0, "angle_from_the_leaving_atom": 89}], "other_changing_bonds": [{"atoms": "N1–H31", "length_ang": 1.321, "bond_order": 0.41}, {"atoms": "O9–H24", "length_ang": 1.534, "bond_order": 0.18}, {"atoms": "O13–H24", "length_ang": 1.026, "bond_order": 0.66}, {"atoms": "O13–H31", "length_ang": 1.197, "bond_order": 0.44}]}], "net_reaction": {"about": "That bond's reaction with the neutral reagent, between separate molecules in the continuum with no explicit water, each at 1 mol/L but for water, which is pure. Against eight measured equilibria, ωB97M-V's net reactions are 28 kJ/mol (109%) too favourable for the four in which HF replaces a borate's OH, and 6 (47%) off on average for the rest. Against the NBS tables (Wagman et al., J. Phys. Chem. Ref. Data 11, Suppl. 2, 1982), ωB97M-V in SMD hydrates a lone HF 14 kJ/mol (43%) too weakly, and a water 4 kJ/mol (16%) too strongly, which by itself makes the side with HF too high.", "smiles": "F + N[Si](N)(N)N[Si](O)(O)O >> N[Si](N)(N)N + O[Si](O)(O)F", "free_energy_at_25_C_kJ_per_mol": {"ωB97M-V": -66.8, "PBE0-D3(BJ)": -58.0, "r²SCAN-D4": -67.9, "LC-ωPBE-D3(BJ)": -59.3, "CCSD(T)": -67.8, "ωB97M-V in C-PCM": -70.7}, "energy_without_thermal_terms_by_ωB97M-V_kJ_per_mol": -49.2}, "other_saddles_or_held_points": {"about": "These are the structures' own B3LYP-D4 energies, with no thermal terms, above the reactants' complex. None is on the paths above.", "list": [{"between": ["intermediate 3", "intermediate 2"], "is_a_saddle": true, "energy_kJ_per_mol": 68.1, "changing_bonds_ang": ["N–H 1.41", "O–H 1.03", "O–H 1.14", "O–H 1.54"]}]}, "starts_in_the_search": 9251, "series": ["Si(OH)₃ bound to N, in which what changes is the group that leaves", "Si(OH)₃–NHSi(NH₂)₃ with each etchant"], "structures_ang": {"the separate cluster": ["N 1.763 0.544 -0.023", "Si 0.599 -0.499 -0.801", "N 1.104 -2.065 -0.318", "N 0.440 -0.569 -2.503", "N -0.921 0.136 -0.244", "Si -1.335 0.807 1.272", "O -2.406 -0.082 2.153", "O -2.198 2.204 1.144", "O 0.063 1.005 2.107", "H 2.720 0.196 0.034", "H 1.791 1.512 -0.347", "H 1.429 -2.224 0.634", "H 0.610 -2.883 -0.667", "H 1.165 -1.007 -3.067", "H -0.014 0.184 -3.014", "H -1.711 -0.051 -0.864", "H -2.151 -0.990 2.373", "H -1.815 2.913 0.607", "H 0.865 0.871 1.525"], "the reactants' complex": ["N -0.479 1.724 -0.428", "Si -1.180 0.125 -0.939", "N -1.797 0.094 -2.487", "N 0.326 -0.879 -0.957", "N -2.250 -0.342 0.275", "Si -2.142 -0.208 2.006", "O -2.188 -1.668 2.721", "O -0.763 0.624 2.300", "O -3.430 0.579 2.632", "F 1.291 -0.717 1.530", "O 2.130 -0.055 -3.003", "O 3.211 1.013 1.009", "O 2.091 2.123 -1.238", "O 0.136 -2.973 2.303", "H 0.509 1.914 -0.796", "H -0.419 1.778 0.604", "H -2.744 0.396 -2.708", "H -1.206 0.029 -3.315", "H 0.818 -0.843 -0.018", "H 1.013 -0.601 -1.698", "H -3.017 -0.935 -0.055", "H -1.387 -2.245 2.585", "H 0.098 0.144 2.121", "H -3.712 1.411 2.224", "H 2.510 0.361 1.267", "H 0.103 -1.868 -1.128", "H 1.754 0.037 -3.893", "H -1.070 2.510 -0.730", "H 3.281 1.624 1.757", "H 2.948 -0.563 -3.122", "H 2.554 1.766 -0.439", "H 2.218 1.437 -1.928", "H 0.677 -2.203 1.995", "H 0.115 -3.587 1.553"], "saddle 1": ["N 0.301 1.446 -0.472", "Si -0.784 0.248 -1.300", "N -0.604 0.518 -2.947", "N 0.028 -1.321 -0.847", "N -2.391 0.302 -0.827", "Si -3.161 0.120 0.725", "O -3.197 -1.395 1.383", "O -3.057 1.416 1.751", "O -4.779 0.193 0.313", "F -1.023 -0.054 1.310", "O 3.023 0.911 -0.564", "O 0.927 -0.642 2.969", "O 2.573 -1.366 -1.975", "O 3.331 0.211 2.003", "H 0.117 2.406 -0.792", "H 1.339 1.278 -0.588", "H 0.304 0.590 -3.402", "H -1.353 0.335 -3.611", "H 0.079 -1.425 0.176", "H 1.003 -1.414 -1.248", "H -3.051 0.474 -1.589", "H -2.329 -1.683 1.700", "H -2.161 1.549 2.094", "H -5.119 1.057 0.041", "H 0.168 -0.440 2.364", "H -0.510 -2.123 -1.200", "H 3.201 0.669 0.388", "H 0.108 1.408 0.540", "H 0.893 -1.601 3.106", "H 3.644 1.621 -0.789", "H 3.155 -2.084 -1.683", "H 2.899 -0.556 -1.510", "H 3.961 -0.515 2.130", "H 2.465 -0.132 2.346"], "intermediate 1": ["N 0.461 -0.599 -2.016", "Si 1.090 -1.034 -0.375", "N 1.700 -2.588 -0.522", "N 2.420 0.205 -0.184", "N -0.033 -0.868 0.851", "Si -0.680 0.524 1.711", "O 0.186 1.223 2.992", "O -2.214 1.120 1.301", "O 0.101 1.607 0.582", "F -1.438 -0.568 2.845", "O 2.866 0.679 2.521", "O -3.043 0.675 -1.279", "O -0.643 1.977 -1.980", "O -2.067 -1.755 -2.122", "H 1.117 -0.793 -2.784", "H -0.422 -1.146 -2.199", "H 2.196 -2.914 -1.349", "H 1.883 -3.174 0.291", "H 2.696 0.305 0.833", "H 3.267 -0.028 -0.720", "H -0.408 -1.759 1.179", "H -0.055 0.864 3.859", "H -2.919 0.722 1.834", "H -0.402 1.979 -1.017", "H -2.801 0.849 -0.334", "H 0.339 2.465 0.959", "H 3.111 -0.093 3.054", "H 1.939 0.894 2.788", "H 2.115 1.147 -0.463", "H -3.975 0.926 -1.365", "H 0.159 0.409 -2.102", "H -1.569 1.656 -1.965", "H -2.524 -0.923 -1.843", "H -2.452 -1.983 -2.981"], "saddle 2": ["N -0.028 0.094 -2.820", "Si -0.638 -0.966 -1.439", "N -2.310 -0.797 -1.497", "N -0.188 -2.568 -1.692", "N 0.229 -0.415 -0.017", "Si 0.462 1.341 0.411", "O 1.797 0.869 1.426", "O 1.452 2.330 -0.522", "O -0.465 1.970 1.668", "F -0.880 1.682 -0.642", "O 2.723 0.729 -2.450", "O -0.935 -1.431 1.985", "O -2.717 0.508 2.335", "O 1.099 -0.729 3.525", "H -0.454 1.030 -2.803", "H -0.245 -0.317 -3.736", "H -2.915 -1.529 -1.130", "H -2.761 0.114 -1.484", "H 0.693 -2.954 -1.360", "H -0.618 -3.148 -2.408", "H 1.127 -0.903 0.081", "H 2.383 1.594 1.686", "H 0.974 2.861 -1.177", "H -0.011 1.955 2.524", "H 2.493 1.330 -1.708", "H -2.040 1.166 2.051", "H 3.256 0.025 -2.048", "H 1.010 0.242 -2.784", "H -0.241 -1.285 2.697", "H -0.408 -0.953 1.010", "H -1.694 -0.807 2.190", "H -3.392 0.519 1.639", "H 1.774 -1.406 3.687", "H 1.467 -0.152 2.805"], "intermediate 2": ["N -0.670 -2.654 1.393", "Si 0.140 -2.428 -0.057", "N 0.849 -3.850 -0.599", "N 1.377 -1.121 0.278", "N -0.769 -1.747 -1.439", "Si -1.100 0.233 -1.532", "O 0.506 0.357 -1.990", "O -2.252 -0.133 -2.672", "O -1.441 0.129 0.078", "F -1.368 1.921 -1.652", "O 2.295 2.364 0.446", "O 0.926 0.789 2.296", "O -1.300 2.279 1.770", "O -0.021 3.803 -0.086", "H -1.160 -3.524 1.588", "H -1.022 -1.877 1.947", "H 1.041 -4.037 -1.580", "H 1.354 -4.480 0.021", "H 1.496 -0.510 -0.552", "H 1.126 -0.485 1.073", "H -1.699 -2.185 -1.453", "H 0.815 1.260 -2.158", "H -2.708 0.636 -3.045", "H -1.522 0.954 0.608", "H -0.461 3.268 -0.773", "H 2.294 -1.525 0.503", "H 1.908 1.781 1.139", "H 2.473 1.772 -0.301", "H 0.083 1.302 2.296", "H 1.197 0.696 3.222", "H -0.907 2.989 1.199", "H -1.985 2.697 2.313", "H -0.343 -2.026 -2.332", "H 0.846 3.351 0.050"], "saddle 3": ["N 0.429 -2.246 -1.781", "Si -0.595 -1.066 -1.087", "N 0.141 0.492 -1.697", "N -2.218 -1.221 -1.501", "N -0.474 -0.950 0.649", "Si -0.837 1.099 1.697", "O -1.497 0.074 2.818", "O 0.781 1.315 1.673", "O -1.668 1.387 0.306", "F -1.191 2.527 2.476", "O -3.127 3.655 0.042", "O 2.495 -2.881 0.127", "O 2.867 0.811 -1.224", "O 2.814 -0.434 1.205", "H 0.058 -3.192 -1.884", "H 0.960 -2.001 -2.618", "H 0.030 0.599 -2.713", "H 1.170 0.623 -1.492", "H -2.504 -1.568 -2.414", "H 0.407 -1.318 1.017", "H -1.213 -1.495 1.101", "H -1.848 0.519 3.604", "H 1.432 0.598 1.498", "H -2.191 2.228 0.259", "H 1.795 -2.690 -0.547", "H -0.372 1.269 -1.249", "H -4.074 3.467 -0.056", "H -3.072 4.226 0.825", "H -2.944 -0.669 -1.052", "H 2.100 -3.543 0.714", "H 3.105 1.746 -1.136", "H 2.972 0.431 -0.318", "H 2.736 -1.376 0.897", "H 3.530 -0.413 1.857"], "the products' complex": ["N -0.296 0.632 -2.096", "Si 0.488 -1.031 -2.039", "N -0.871 -2.003 -1.576", "N 1.226 -1.108 -3.560", "N 1.645 -1.189 -0.833", "Si -2.297 -0.033 1.345", "O -1.632 -1.471 0.983", "O -1.802 1.134 0.322", "O -2.062 0.328 2.906", "F -3.890 -0.141 1.161", "O 0.620 0.660 3.228", "O 1.661 2.462 -1.218", "O 0.908 -1.799 2.109", "O 0.308 2.501 1.214", "H -0.770 0.839 -2.984", "H 0.428 1.375 -1.945", "H -1.720 -1.880 -2.133", "H -0.680 -3.006 -1.523", "H 1.901 -1.840 -3.771", "H 0.758 -0.783 -4.404", "H 1.433 -1.437 0.134", "H -1.377 -1.675 0.023", "H -1.054 1.721 0.633", "H -1.124 0.482 3.187", "H -0.990 0.773 -1.336", "H 2.593 -0.844 -0.951", "H 1.067 0.807 4.075", "H 0.884 -0.245 2.920", "H 1.676 3.362 -1.576", "H 1.264 2.548 -0.320", "H -0.023 -1.850 1.797", "H 1.045 -2.586 2.657", "H 0.567 1.927 1.977", "H 0.115 3.372 1.595"], "saddle 4": ["N -0.726 -2.757 0.795", "Si 0.233 -1.534 1.404", "N 0.584 -1.694 3.028", "N 1.675 -1.492 0.287", "N -0.344 0.172 1.199", "Si -1.070 0.746 -0.407", "O -2.544 0.096 -0.252", "O -0.008 0.009 -1.394", "O -0.901 2.355 -0.164", "F -1.950 1.770 -2.468", "O 3.807 0.054 1.338", "O 1.763 1.833 1.896", "O -4.279 0.762 -2.204", "O -0.358 0.491 -3.990", "H -1.536 -3.104 1.306", "H -0.773 -2.983 -0.197", "H 0.767 -2.599 3.459", "H 0.852 -0.915 3.625", "H 2.034 -2.432 0.079", "H 1.393 -1.054 -0.611", "H -1.048 0.350 1.930", "H -3.261 0.290 -0.912", "H -0.044 0.128 -2.385", "H -1.242 2.853 -0.929", "H 4.280 -0.320 2.100", "H 2.571 1.303 1.707", "H 4.500 0.313 0.710", "H 2.481 -0.938 0.665", "H 0.451 0.832 1.451", "H 1.808 2.592 1.295", "H -3.462 1.275 -2.462", "H -4.933 1.427 -1.938", "H -1.034 1.102 -3.580", "H 0.314 1.068 -4.382"], "intermediate 3": ["N -0.623 -1.032 -2.256", "Si 0.026 -1.641 -0.777", "N 0.531 -3.254 -0.897", "N 1.506 -0.555 -0.572", "N -0.966 -1.494 0.590", "Si -1.602 -0.233 1.604", "O -3.061 0.487 1.225", "O -0.631 0.363 2.844", "O -0.809 1.077 0.560", "F -2.346 -1.366 2.654", "O 1.358 2.122 -1.720", "O 2.034 0.165 2.152", "O -1.368 1.623 -1.929", "O 1.265 2.575 1.005", "H 0.036 -0.953 -3.035", "H -1.450 -1.529 -2.594", "H 0.910 -3.628 -1.764", "H 0.843 -3.788 -0.088", "H 1.421 0.386 -1.009", "H 1.746 -0.393 0.432", "H -1.277 -2.413 0.910", "H -3.826 0.019 1.590", "H -0.790 -0.075 3.694", "H -1.164 1.368 -0.329", "H 2.620 -0.263 2.795", "H -0.033 1.673 0.827", "H 1.871 2.406 -2.491", "H 0.415 2.163 -1.985", "H 2.333 -0.992 -0.996", "H 1.133 0.173 2.554", "H -1.218 0.666 -2.171", "H -2.224 1.885 -2.301", "H 1.831 1.894 1.425", "H 1.509 2.564 0.053"], "saddle 5": ["N -0.084 -1.049 -2.377", "Si 0.518 -1.587 -0.800", "N 1.036 -3.185 -0.906", "N 1.964 -0.455 -0.627", "N -0.534 -1.361 0.490", "Si -1.087 0.057 1.370", "O -0.154 0.656 2.656", "O -2.595 0.737 0.998", "O -0.298 1.147 0.258", "F -1.899 -1.009 2.505", "O 2.480 0.274 2.049", "O -3.534 1.022 -1.555", "O -0.969 1.296 -2.186", "O 1.913 2.748 0.892", "H 0.625 -1.061 -3.121", "H -0.858 -1.636 -2.708", "H 1.459 -3.567 -1.749", "H 1.259 -3.739 -0.081", "H 2.245 -0.322 0.375", "H 2.789 -0.808 -1.129", "H -0.910 -2.238 0.854", "H -0.393 0.261 3.507", "H -3.316 0.316 1.490", "H -0.697 1.398 -1.202", "H -3.257 0.954 -0.606", "H 0.394 1.759 0.587", "H 3.038 -0.143 2.722", "H 1.569 0.340 2.430", "H 1.777 0.492 -0.982", "H -4.089 1.814 -1.607", "H -0.569 0.179 -2.346", "H -1.967 1.242 -2.130", "H 1.791 3.449 1.550", "H 2.347 2.016 1.379"]}, "run_times": ["search by a learned potential (OrbMol-v2) plus a model of solvation (34 atoms): 1,002 s on 32 vCPUs (AMD EPYC).", "convergence of saddles, with the descents to their ends, by B3LYP-D4 in C-PCM water, in PySCF, 6 runs (34 atoms): 828 to 1,213 s each on 16 vCPUs (AMD EPYC, Intel Xeon).", "relaxation of the lowest candidates by B3LYP-D4 in C-PCM water, in PySCF, 5 runs (34 atoms): 430 to 699 s each on 16 vCPUs (AMD EPYC, Intel Xeon).", "vibrations by B3LYP-D4 in C-PCM water, in PySCF, 10 runs (34 atoms): 716 to 1,322 s each on 32 vCPUs (AMD EPYC).", "def2-TZVPD single points in PySCF, in four functionals in SMD water, and in ωB97M-V also in C-PCM and a vacuum, 11 runs (34 atoms): 700 to 1,250 s each on 8 vCPUs (AMD EPYC, Intel Xeon).", "search by a learned potential (OrbMol-v2) plus a model of solvation, 4 runs (13 to 19 atoms): 160 to 392 s each on 16 vCPUs (AMD EPYC, Intel Xeon).", "relaxation of the lowest candidates by B3LYP-D4 in C-PCM water, in PySCF (19 atoms): 229 s on 8 vCPUs (Intel Xeon).", "vibrations by B3LYP-D4 in C-PCM water, in PySCF (19 atoms): 311 s on 16 vCPUs (AMD EPYC).", "relaxation of the lowest candidates by B3LYP-D4 in C-PCM water, in PySCF, 8 runs (2 to 15 atoms): 12 to 165 s each on 4 vCPUs (AMD EPYC, Intel Xeon).", "vibrations by B3LYP-D4 in C-PCM water, in PySCF, 4 runs (2 to 15 atoms): 7 to 311 s each on 4 vCPUs (AMD EPYC).", "search by a learned potential (OrbMol-v2) plus a model of solvation, 2 runs (2 to 8 atoms): 11 to 142 s each on 4 vCPUs (AMD EPYC).", "def2-TZVPD single points in PySCF, in four functionals in SMD water, and in ωB97M-V also in C-PCM and a vacuum, 5 runs (2 to 19 atoms): 11 to 401 s each on 4 vCPUs (AMD EPYC)."]}